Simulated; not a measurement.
{"formula": "BaCuP", "space_group": "I4_1md", "property": "relaxed structure and formation energy", "method": {"name": "r²SCAN", "program": "dft", "known_error": "On compounds other than oxides and halides in our tests, it missed measured formation enthalpies by 0.06 eV per atom and volumes by 1.6% on average. Its competing phases and elements may have used any of our builds. Put on one zero, their energies agreed within 0.13 meV per atom in nine of ten, but about one magnetic run in fifty ended in another state."}, "notes": ["A learned potential took the relaxation's first steps, and DFT finished it. No distortion of lower symmetry was looked for, except any that an order of spins or orbitals brings, so the crystal may be unstable against one.", "The hull is built from a list of measured and predicted phases of these elements, in the same method. Most of those were relaxed by a learned potential and then loosely by DFT, which in a few left the potential's cell as it was.", "In our tests the cohesive energies of 22 transition metals missed by 0.4 eV per atom on average, and a compound carries its elements' errors in proportion.", "The formation energy is relative to bcc Ba, fcc Cu and black P (measured enthalpies usually start from red P or else from white P, which lies higher)."], "caution": "Some of these results are doubtful; see the notes after them.", "structure": {"cell": {"a": 4.376, "c": 14.52}, "sites": [["Ba", "4a", 0, 0, 0], ["Cu", "4a", 0, 0, 0.4153], ["P", "4a", 0, 0, 0.5816]], "relaxed_in": "r²SCAN", "before_relaxation": {"source": "a calculated one from the Alexandria database", "space_group": "I4_1md", "cell": {"a": 4.405, "c": 14.607}, "sites": [["Ba", "4a", 0, 0, 0], ["Cu", "4a", 0, 0, 0.4155], ["P", "4a", 0, 0, 0.5818]]}}, "values": {"formation_energy_eV_per_atom": -0.835, "energy_above_hull_meV_per_atom": 52, "cohesive_energy_eV_per_atom": 3.94, "band_gap_eV": 0.38, "gap_is_direct": false, "least_direct_gap_eV": 0.4, "density_g_per_cm3": 5.54, "volume_Å3_per_atom": 23.17, "magnetic_order": "none", "dimensions_of_bonding": 3, "is_polar": true, "nearest_neighbours_Å": {"Cu–P": 2.42, "Ba–Cu": 3.25}, "neighbours": {"Ba": "6 Cu (2 at 3.25 and 4 at 3.33 Å) and 6 P (2 at 3.28 and 4 at 3.31 Å) [BaP₆ trigonal prism]", "Cu": "3 P (1 at 2.42 and 2 at 2.50 Å) and 6 Ba (2 at 3.25 and 4 at 3.33 Å) [CuP₃ trigonal plane]", "P": "3 Cu (1 at 2.42 and 2 at 2.50 Å) and 6 Ba (2 at 3.28 and 4 at 3.31 Å)"}, "lowest_mixture_of_other_formulas": [{"formula": "Ba2CuP2", "space_group": "C2/m", "share_of_atoms": 0.833, "formation_energy_eV_per_atom": -0.992, "structure_is_from": "Alexandria"}, {"formula": "Cu", "share_of_atoms": 0.167}], "energy_above_that_mixture_meV_per_atom": -8}, "notes_on_the_results": {"notes": ["With a gap as narrow as this crystal's, r²SCAN can put the wrong valley lowest, as it does in Ge.", "Through its 6 P, Ba shares faces with 2 Ba, edges with 6 Ba and 6 Cu, and corners with 12 Ba (Ba–P–Ba 135 to 138°) and 6 Cu. Through its 3 P, Cu shares edges with 6 Ba, and corners with 6 Ba and 6 Cu (Cu–P–Cu 119 to 122°).", "The crystal lies 52 meV per atom above another structure of this formula, one from the Materials Project in space group P6_3/mmc. That structure has a formation energy of −0.886 eV per atom and 23.3 Å³ per atom, and is listed with 6 atoms in its primitive cell. On its own mesh of k-points, that structure's gap is zero in r²SCAN. The Materials Project or the COD lists a sample in that space group.", "No moments survive from a start with parallel spins.", "The band gap is indirect, from a point near k = (0.1, 0, 0) to Γ. At their nearest, the two edges' k-points lie 0.14 Å⁻¹ apart. The least direct gap lies at Γ. Here k is in the reciprocal axes of the conventional cell.", "In r²SCAN, a gap as narrow as this crystal's is often half the real one, or less."]}, "run_times": {"relaxation_and_ground_state": ["The learned potential PET-MAD, first guess at the structure, which DFT may not use (6 atoms): 12 s on 4 vCPUs (AMD EPYC).", "r²SCAN single point, 2 runs (6 atoms): 9 s (64 k-points, spin-polarised) and 9 s (288 k-points) on 4 vCPUs (Intel Xeon).", "r²SCAN relaxation (6 atoms, 147 k-points, 5 steps): 12 s on 4 vCPUs (Intel Xeon).", "r²SCAN single point with band energies, 2 runs (6 atoms, 147 k-points): 8 s (bands at 20 k-points) and 13 s (bands at 88 k-points) on 4 vCPUs (Intel Xeon).", "Together these used 4.2 vCPU-minutes."]}}